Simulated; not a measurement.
{"series": "XPS lines: the dangling bond left at site 125 in a stack of SiO₂ on Si(110), and in stacks of the same bonding, by the channel's share of Ge", "what_changes": "the channel's share of Ge. The atom with the hole differs too, as each member says", "about": "These values are gathered from the members' own records, and the series may have further members that aren't given here. A pair of members is compared in the methods that have both. The methods disagree on it if two put it in opposite orders, each by more than any stated margin, and it's otherwise too close to tell if one is within that margin. Signs are counted likewise. A percentage is null where the mean size is within the margin. Agreement between methods doesn't show that they're right.", "quantities": [{"quantity": "the change that the defect makes in an atom's O 1s binding energy, in eV, with the defect in charge 0", "methods_and_checks": [{"for": ["0%: a dangling bond on Si, backed by three Si (a centre of the Pb family) (built at H125), 0.9 Å into the Si from interface 2: O231, 3.3 Å from the defect's centre, with bonds to two Si"], "about": "XPS binding energies by ΔSCF in VASP 6.6.1, with plane waves to 420 eV and PAW potentials, in the screened hybrid HSE06, the meta-GGA r²SCAN and the GGA PBEsol, each self-consistent. A binding energy is the total energy with one core electron taken from one atom, less the ground state's, with the atoms held. The valence electrons relax about the hole. The hole is spherical and has no spin, and the other core electrons are frozen, so there are no multiplets, spin–orbit splittings, satellites or widths. The structures were relaxed beforehand in our DFT code's HSE06. The runs have the one k-point (¼, ¼, ¼). The electron leaves the cell, and the hole's periodic images are removed by this study's own solution of Komsa and Pasquarello's model, with the layers' calculated optical permittivities. That leaves a lone hole at its nearest interface, with the thick layer on each side going on for ever, and with any layer of under 8.5 Å between them as it is. No layer has free carriers. The defect has the lowest form that a search found near its site, from starts that were built by rule or proposed by learned potentials. It's named as it was built, and its bonds show what it became. Only a few of the added and near atoms have a hole. Most near ones were picked for a bond to an added atom or for the largest change of their potential in our DFT code, so they aren't typical. Each charge has the spin that a search for lower electronic states found in our DFT code, and keeps it with the hole. Of the charges that stayed at the defect, those given are up to three that HSE06 has lowest as the Fermi level crosses the gap of Si, with the one at its top, and the neutral one of a bare O vacancy. None under −4 was tried, and those over +4 only for some impurities and added protons. The defect's own images are removed by that model too, with static permittivities, and its cell is lined up with the clean stack at the far atoms. Each binding energy is calculated as a difference from the same line in a gas, and put on an absolute scale by the measured O 1s at 539.9 eV in H₂O (as given in Huang, J. Chem. Theory Comput., 20, 7990, 2024). A shift uses no measured value. The valence edge of Si is its bulk's, at the layer's middle in the clean stack, in each functional's own bands, and a crystal's includes spin–orbit coupling. Its distance from this cell's last filled level is our DFT code's, with r²SCAN's for PBEsol. A measurement from the Fermi level is higher by that level's height over the edge. Against measurements, this study's HSE06 values (r²SCAN's at metals) were off on average by 0.32 eV (28.4%) in 55 shifts of atoms at interfaces or defects (with the right sign in 50 of the 51 of 0.3 eV or more), 0.33 eV (12.1%) in 16 shifts between layers (with the right sign in 16 of the 16 of 0.3 eV or more) and 0.42 eV (42% of a typical shift of 1 eV) in 38 lines counted from another element's or from a metal's Fermi level. Our marks are 25% with nine right signs in ten for each of the first two groups, and 0.5 eV for the third. By those, the first misses. Without GeO₂'s values, whose miss led us to change Ge's PAW file, the first group was 0.29 eV (26.6%) off, and the first misses. 49 more measured values have no calculated one. A measured peak's assignment to a bonding is itself often inferred, and some were measured on another shell, as Ga's and Ge's 3d. Of the shifts in the first two groups, O's 12 were 0.50 eV (32.1%) off. As a test of the frozen core, HSE06's shifts between gas molecules were set against all-electron ΔSCF in PySCF: O 1s was, on average over 15 shifts, 0.02 eV (1%) off. Each value is one atom's, in one small model, and atoms of one bonding differ by a few tenths of an eV in a glass. The core is frozen but for the hole."}, {"for": ["25%: a dangling bond on Si, backed by two Si and one Ge (built at H125), 0.9 Å into the Si₀.₇₅Ge₀.₂₅ from interface 2: O231, 3.2 Å from the defect's centre, with bonds to two Si"], "about": "XPS binding energies by ΔSCF in VASP 6.6.1, with plane waves to 420 eV and PAW potentials, in the screened hybrid HSE06, the meta-GGA r²SCAN and the GGA PBEsol, each self-consistent. A binding energy is the total energy with one core electron taken from one atom, less the ground state's, with the atoms held. The valence electrons relax about the hole. The hole is spherical and has no spin, and the other core electrons are frozen, so there are no multiplets, spin–orbit splittings, satellites or widths. The structures were relaxed beforehand in our DFT code's HSE06. The runs have the one k-point (¼, ¼, ¼). The electron leaves the cell, and the hole's periodic images are removed by this study's own solution of Komsa and Pasquarello's model, with the layers' calculated optical permittivities. That leaves a lone hole at its nearest interface, with the thick layer on each side going on for ever, and with any layer of under 8.5 Å between them as it is. No layer has free carriers. The defect has the lowest form that a search found near its site, from starts that were built by rule or proposed by learned potentials. It's named as it was built, and its bonds show what it became. Only a few of the added and near atoms have a hole. Most near ones were picked for a bond to an added atom or for the largest change of their potential in our DFT code, so they aren't typical. Each charge has the spin that a search for lower electronic states found in our DFT code, and keeps it with the hole. Of the charges that stayed at the defect, those given are up to three that HSE06 has lowest as the Fermi level crosses the gap of Si₀.₇₅Ge₀.₂₅, with the one at its top, and the neutral one of a bare O vacancy. None under −4 was tried, and those over +4 only for some impurities and added protons. The defect's own images are removed by that model too, with static permittivities, and its cell is lined up with the clean stack at the far atoms. Each binding energy is calculated as a difference from the same line in a gas, and put on an absolute scale by the measured O 1s at 539.9 eV in H₂O (as given in Huang, J. Chem. Theory Comput., 20, 7990, 2024). A shift uses no measured value. The valence edge of Si₀.₇₅Ge₀.₂₅ is its bulk's, at the layer's middle in the clean stack, in each functional's own bands, and a crystal's includes spin–orbit coupling. Its distance from this cell's last filled level is our DFT code's, with r²SCAN's for PBEsol. A measurement from the Fermi level is higher by that level's height over the edge. Against measurements, this study's HSE06 values (r²SCAN's at metals) were off on average by 0.32 eV (28.4%) in 55 shifts of atoms at interfaces or defects (with the right sign in 50 of the 51 of 0.3 eV or more), 0.33 eV (12.1%) in 16 shifts between layers (with the right sign in 16 of the 16 of 0.3 eV or more) and 0.42 eV (42% of a typical shift of 1 eV) in 38 lines counted from another element's or from a metal's Fermi level. Our marks are 25% with nine right signs in ten for each of the first two groups, and 0.5 eV for the third. By those, the first misses. Without GeO₂'s values, whose miss led us to change Ge's PAW file, the first group was 0.29 eV (26.6%) off, and the first misses. 49 more measured values have no calculated one. A measured peak's assignment to a bonding is itself often inferred, and some were measured on another shell, as Ga's and Ge's 3d. Of the shifts in the first two groups, O's 12 were 0.50 eV (32.1%) off. As a test of the frozen core, HSE06's shifts between gas molecules were set against all-electron ΔSCF in PySCF: O 1s was, on average over 15 shifts, 0.02 eV (1%) off. Each value is one atom's, in one small model, and atoms of one bonding differ by a few tenths of an eV in a glass. The core is frozen but for the hole."}], "members": [{"member": "0%: a dangling bond on Si, backed by three Si (a centre of the Pb family) (built at H125), 0.9 Å into the Si from interface 2: O231, 3.3 Å from the defect's centre, with bonds to two Si", "HSE06": 0.0, "r²SCAN": -0.01, "PBEsol": -0.02}, {"member": "25%: a dangling bond on Si, backed by two Si and one Ge (built at H125), 0.9 Å into the Si₀.₇₅Ge₀.₂₅ from interface 2: O231, 3.2 Å from the defect's centre, with bonds to two Si", "HSE06": -0.01, "r²SCAN": -0.01, "PBEsol": -0.03}], "agreement": {"margin": 0.1, "all methods": {"on_each_member's_sign": {"agree": 0, "disagree": 0, "too_close_to_tell": 2}, "on_each_pair's_order": {"agree": 0, "disagree": 0, "too_close_to_tell": 1}}, "r²SCAN against HSE06": {"on_each_member's_sign": {"agree": 0, "disagree": 0, "too_close_to_tell": 2}, "on_each_pair's_order": {"agree": 0, "disagree": 0, "too_close_to_tell": 1}, "mean_difference": -0.005, "mean_absolute_difference_as_percent_of_the_mean_size": null, "mean_absolute_difference_in_changes_between_members_as_percent_of_their_mean_size": null}, "PBEsol against HSE06": {"on_each_member's_sign": {"agree": 0, "disagree": 0, "too_close_to_tell": 2}, "on_each_pair's_order": {"agree": 0, "disagree": 0, "too_close_to_tell": 1}, "mean_difference": -0.02, "mean_absolute_difference_as_percent_of_the_mean_size": null, "mean_absolute_difference_in_changes_between_members_as_percent_of_their_mean_size": null}}}]}